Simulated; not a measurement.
{"formula": "Lu3IrO7", "space_group": "P2_1/m", "property": "magnetic ground state among collinear orders", "method": {"name": "r²SCAN", "program": "The DFT code, and the DFT code for spin–orbit coupling, in r²SCAN's locally collinear form", "known_error": "On insulators without a U in our tests, it told rightly whether a magnet has a net moment or is an antiferromagnet in 124 of 135, missed measured ordered moments by 0.4 μB on average, and gave an order to 9 of 22 that really have none. Its competing phases and elements may have used one too. Put on one zero, their energies agreed within 0.13 meV per atom in nine of ten, but about one magnetic run in fifty ended in another state."}, "notes": ["The moments are spins alone, and a site's is that within a sphere whose radius is about 0.4 of its atom's shortest bond. That holds only a third to three quarters of a 4d or 5d ion's spin.", "A label such as O4 counts that element's sites, in the structure's order.", "The values with spin–orbit coupling rest on a further run, with no atom moved and the spins started along c. All the others leave it out.", "The ground state's two gaps alone don't show whether spin–orbit coupling has inverted the bands.", "The magnetic orders were compared without spin–orbit coupling, which is strong on Ir, and can change which is lowest."], "caution": "Some of these results are doubtful; see the notes after them.", "structure": {"cell": {"a": 6.183, "b": 7.213, "c": 6.373, "beta": 109.15}, "sites": [["Lu", "2a", 0, 0, 0], ["Lu", "2e", 0.0655, 0.25, 0.5127], ["Lu", "2e", 0.5134, 0.25, 0.0568], ["Ir", "2d", 0.5, 0, 0.5], ["O", "2e", 0.146, 0.25, 0.872], ["O", "2e", 0.4047, 0.25, 0.3895], ["O", "2e", 0.8931, 0.25, 0.16], ["O", "4f", 0.1861, 0.539, 0.4603], ["O", "4f", 0.4164, 0.5346, 0.1698]], "relaxed_in": "r²SCAN", "starting_structure": "a guess, made by putting other elements into another crystal's structure, and relaxing or resizing it with learned potentials"}, "values": {"magnetic_order": "antiferromagnetic", "kind_of_order_is_decided_in_this_method": true, "net_moment_μB_per_formula_unit": 0.0, "site_moments_μB": {"Ir": [0.8, -0.8], "O4": [0.2, -0.2], "O5": [0.04, -0.04]}, "with_spin_orbit": {"sizes_of_spin_moments_μB": {"Ir": 0.72, "O": {"from": 0.0, "to": 0.18}}}, "without_it_on_the_same_k_points": {"sizes_of_spin_moments_μB": {"Ir": 0.8, "O": {"from": 0.0, "to": 0.2}}}, "list_of_orders_from_another_structure_or_filling": [{"order": "spins opposed in none of the Ir–Ir pairs at 3.62 Å and half at 6.26 Å", "energy_meV_per_magnetic_atom": -10.9}, {"order": "the ground state's order (spins opposed in all of the Ir–Ir pairs at 3.62 Å and half at 6.26 Å)", "energy_meV_per_magnetic_atom": -2.0}, {"order": "spins opposed in none of the Ir–Ir pairs at 3.62 Å and all at 6.26 Å", "energy_meV_per_magnetic_atom": -1.9}, {"order": "parallel spins", "energy_meV_per_magnetic_atom": 0}]}, "ground_state": {"method": "r²SCAN", "program": "The DFT code, and the DFT code for spin–orbit coupling, in r²SCAN's locally collinear form", "energy_above_hull_meV_per_atom": 33}, "notes_on_the_results": {"notes": ["By their coarse meshes of k-points, the list's energies can be several meV off.", "The runs in the list of orders had another structure, spin state or filling of the orbitals than the ground state, so their energies don't measure the coupling of its spins.", "The crystal's relaxation began in space group Cmcm with 22 atoms in the primitive cell, and didn't keep that symmetry.", "Spins are opposed in all of the Ir–Ir pairs at 3.61 Å. The spins form alternating (120) layers, 3.1 Å apart.", "This is the lowest state found from ten collinear starts. The list's distances and energies, per Ir, are from rougher runs with fewer k-points, on the structure to which parallel spins first relaxed. With the two compared states relaxed and with the full k-points, this state lies 14.6 meV per Ir below parallel spins. The order that is lowest in the list ends 61 meV per Ir above this one. The list leaves out further states, from +3.3 up. In the list, the states at −10.9, −1.9 and 0 are metals.", "This order ends lower than in the list, after a relaxation that strains the crystal by up to 1.9% and shifts atoms by up to 0.16 Å.", "Parallel spins gain 56 meV per Ir by a distortion that changes the crystal's symmetry, to which an opposed order led, and the comparison allows for that.", "Without a U, the gap in r²SCAN of a compound with moments on an open d shell can be several times too narrow.", "By the formula's charges, its Ir has four 5d electrons, and in an octahedron spin–orbit coupling usually leaves such an ion with no moment (J = 0). So the real crystal may well have no moments on Ir, and no order of them. In our tests K₂OsBr₆ and Ba₂YIrO₆ kept their moments even with the coupling, though both are really non-magnetic (Warzanowski et al., doi:10.1103/PhysRevB.108.125120, 2023; and Hammerath et al., arXiv:1707.06027, 2017).", "The two runs' gaps are 0.60 eV with the coupling and 0.55 eV without it. The gap with the coupling is given as it stands, so its difference from the ground state's own gap includes the change of PAW data. The spins' common axis was held where it started, and another may be lower in energy.", "With spin–orbit coupling, Ir's spin density can point many ways within each atom, and r²SCAN has no unique form for that. The run with it takes the locally collinear form, which follows the spin's direction at each point. The gap and Ir's spin can depend strongly on that choice, and on the code. The projected form, which is the DFT code's default and takes only the spin along one axis, tends to give narrower gaps, and the multicollinear form wider ones. None is known to be the most accurate.", "The integral of the spin density's size, whatever its direction, is 1.72 μB per formula unit with the coupling and 1.88 without it."]}}